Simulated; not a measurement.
{"material": "In₀.₁₂₅Al₀.₄₃₇₅Ga₀.₄₃₇₅N/GaN on GaN(0001)", "family": "junctions of wurtzite nitrides and oxides", "design": {"substrate": "GaN", "face": "0001", "first": "In0.125Al0.4375Ga0.4375N", "second": "GaN"}, "junction": "In₀.₁₂₅Al₀.₄₃₇₅Ga₀.₄₃₇₅N/GaN on GaN(0001)", "substrate": "GaN", "face": "0001", "method": "VASP. Each layer is strained to the substrate's lattice and relaxed in r²SCAN+rVV10. Its band edges are HSE06's, plus the shift that spin–orbit coupling gives the valence edge in r²SCAN. A superlattice of the two, relaxed in r²SCAN, lines them up. An alloy's conduction edge is the centre of its lowest unfolded valley.", "check_against_measurements": {"summary": "Against ten measured wurtzite junctions, all with GaN or ZnO as one side, changes in the barrier for holes were worse than predicting none. That comes from ScAlN on GaN, which missed a second-hand value (Jin et al., 2020, as quoted by Lonergan et al., 2026) by 0.79 eV. Our DFT code gives the same barrier within 0.01, and the cause is unchecked. Scandium was left out of these rules after that was seen. The other nine missed by 0.07 on average, where their measured barriers average only 0.11 and none is over 0.25, so they miss the bar too. Of four barriers for electrons, two came out at about half the measured value, and one at over twice it. Larger barriers are unchecked, and the gaps weren't scored.", "properties": {"barrier for electrons": {"bar": "missed, with only four measured junctions against the six needed, which were 0.18 eV off on barriers that average 0.33", "least_change_taken_as_resolved": "0.35 eV"}, "barrier for holes": {"bar": "missed, with an error in a change of 0.25 eV, or 0.09 without one junction with scandium, where predicting no change has 0.17 and the bar is half of that", "least_change_taken_as_resolved": "0.35 eV"}}, "failed": {"barrier for holes, counting one junction with scandium, which was then left out of the family": "an error in a change of 0.25 eV, against a bar of 0.09 and 0.17 for predicting no change"}}, "limits": "The atoms are at rest and the interfaces abrupt. Each layer is taken as coherent and uniform, whether or not it could be grown so. This method's gaps are mostly too small, by up to about 0.3 eV in cubic III–V compounds, 0.5 in cubic II–VI ones and 0.9 in ZnO, so it can close a narrow gap that is really open. On this polar face the layers' polarisation gives them fields. The barriers are the steps at the interfaces, without those. An alloy's small cell can split its top valence bands without any strain, which lifts its valence edge. The small cell also mixes the valleys, so the conduction edge can lie 0.3 eV above the cell's lowest level, and is then uncertain by about 0.1. The line-up is the mean over two cuts of the alloy's cell, of which the first is shown.", "definition": "A barrier is the step in energy that a carrier meets in passing from the first layer into the second, as the mean of the superlattice's two interfaces. For electrons it is the second layer's conduction edge less the first's, and for holes the first layer's valence edge less the second's.", "barriers_eV": {"HSE06": {"electrons": -0.111, "holes": -0.217}, "HSE06 with spin–orbit coupling": {"electrons": -0.111, "holes": -0.214}}, "alignment_as_calculated": "of type I, with both carriers in the second layer, though its smaller barrier is near enough to zero for the method's error to change the type", "fields_along_0001_in_the_superlattices_layers_MV_per_cm": [1.2, -0.4], "first_layer": {"material": "In0.125Al0.4375Ga0.4375N", "cell": "one special quasirandom structure of 32 atoms", "unstrained_a_by_Vegards_law_A": 3.192, "mean_strain_in_plane_percent": -0.31, "strain_along_growth_axis_percent": 0.36, "mean_tensile_stress_in_plane_GPa": -1.1, "mean_bond_lengths_A": {"Al–N": 1.901, "Ga–N": 1.953, "In–N": 2.096}, "band_gap_eV": {"HSE06": 3.553, "HSE06 with spin–orbit coupling": 3.548}, "HSE06_valleys_above_conduction_edge_eV": {"Γ": [0.0], "U": [1.9, 1.91, 1.92], "K": [2.51], "M": [2.79, 2.77, 2.76]}, "r2SCAN_splitting_of_top_two_valence_bands_by_strain_and_the_cells_low_symmetry_eV": 0.024, "structure_before_relaxing": {"cell_A": [[6.364, 0.0, 0.0], [-3.182, 5.511, 0.0], [0.0, 0.0, 10.329]], "symbols": ["Al", "N", "In", "N", "Ga", "N", "Al", "N", "In", "N", "Al", "N", "Ga", "N", "Ga", "N", "Al", "N", "Ga", "N", "Ga", "N", "Al", "N", "Ga", "N", "Ga", "N", "Al", "N", "Al", "N"], "positions_A": [[0.0, 1.837, 1.291], [0.0, 1.837, 3.228], [1.591, 0.919, 3.874], [1.591, 0.919, 0.646], [0.0, 1.837, 6.456], [0.0, 1.837, 8.393], [1.591, 0.919, 9.038], [1.591, 0.919, 5.81], [-1.591, 4.593, 1.291], [-1.591, 4.593, 3.228], [0.0, 3.674, 3.874], [0.0, 3.674, 0.646], [-1.591, 4.593, 6.456], [-1.591, 4.593, 8.393], [0.0, 3.674, 9.038], [0.0, 3.674, 5.81], [3.182, 1.837, 1.291], [3.182, 1.837, 3.228], [4.773, 0.919, 3.874], [4.773, 0.919, 0.646], [3.182, 1.837, 6.456], [3.182, 1.837, 8.393], [4.773, 0.919, 9.038], [4.773, 0.919, 5.81], [1.591, 4.593, 1.291], [1.591, 4.593, 3.228], [3.182, 3.674, 3.874], [3.182, 3.674, 0.646], [1.591, 4.593, 6.456], [1.591, 4.593, 8.393], [3.182, 3.674, 9.038], [3.182, 3.674, 5.81]]}, "structure_after_relaxing": {"cell_A": [[6.364, 0.0, 0.0], [-3.182, 5.511, 0.0], [0.0, 0.0, 10.347]], "symbols": ["Al", "N", "In", "N", "Ga", "N", "Al", "N", "In", "N", "Al", "N", "Ga", "N", "Ga", "N", "Al", "N", "Ga", "N", "Ga", "N", "Al", "N", "Ga", "N", "Ga", "N", "Al", "N", "Al", "N"], "positions_A": [[-0.006, 1.848, 1.227], [-0.09, 1.94, 3.129], [1.596, 0.965, 3.911], [1.584, 1.059, 0.587], [-0.022, 1.835, 6.518], [-0.018, 1.797, 8.459], [1.588, 0.939, 9.034], [1.598, 0.918, 6.018], [-1.603, 4.58, 1.27], [-1.559, 4.471, 3.38], [0.006, 3.655, 3.902], [0.101, 3.591, 0.593], [-1.583, 4.564, 6.512], [-1.624, 4.606, 8.485], [0.026, 3.674, 9.022], [0.046, 3.674, 5.826], [3.182, 1.852, 1.196], [3.278, 1.903, 3.089], [4.773, 0.938, 3.834], [4.775, 0.946, 0.617], [3.21, 1.832, 6.537], [3.199, 1.834, 8.487], [4.774, 0.91, 9.056], [4.773, 0.88, 5.82], [1.592, 4.586, 1.274], [1.556, 4.57, 3.256], [3.173, 3.654, 3.91], [3.072, 3.595, 0.536], [1.59, 4.594, 6.463], [1.625, 4.629, 8.367], [3.156, 3.672, 9.014], [3.145, 3.673, 5.879]]}}, "second_layer": {"material": "GaN", "cell": "four atoms", "unstrained_a_by_Vegards_law_A": 3.182, "mean_strain_in_plane_percent": 0.0, "strain_along_growth_axis_percent": -0.0, "mean_tensile_stress_in_plane_GPa": 0.0, "mean_bond_lengths_A": {"Ga–N": 1.947}, "band_gap_eV": {"HSE06": 3.224, "HSE06 with spin–orbit coupling": 3.223}, "HSE06_valleys_above_conduction_edge_eV": {"Γ": [-0.0], "U": [2.18, 2.18, 2.18], "K": [3.11], "M": [3.15, 3.15, 3.15]}, "r2SCAN_splitting_of_top_two_valence_bands_eV": 0.004, "structure_before_relaxing": {"cell_A": [[3.182, 0.0, 0.0], [-1.591, 2.756, 0.0], [0.0, 0.0, 5.181]], "symbols": ["Ga", "N", "Ga", "N"], "positions_A": [[0.0, 1.837, 1.295], [0.0, 1.837, 3.238], [1.591, 0.919, 3.886], [1.591, 0.919, 0.648]]}, "structure_after_relaxing": {"cell_A": [[3.182, 0.0, 0.0], [-1.591, 2.756, 0.0], [0.0, 0.0, 5.181]], "symbols": ["Ga", "N", "Ga", "N"], "positions_A": [[0.0, 1.837, 1.291], [0.0, 1.837, 3.243], [1.591, 0.919, 3.881], [1.591, 0.919, 0.652]]}}, "superlattice_before_relaxing": {"cell_A": [[6.364, 0.0, 0.0], [-3.182, 5.511, 0.0], [0.0, 0.0, 31.064]], "symbols": ["Al", "N", "In", "N", "Ga", "N", "Al", "N", "In", "N", "Al", "N", "Ga", "N", "Ga", "N", "Al", "N", "Ga", "N", "Ga", "N", "Al", "N", "Ga", "N", "Ga", "N", "Al", "N", "Al", "N", "Al", "N", "In", "N", "In", "N", "Al", "N", "Al", "N", "Ga", "N", "Ga", "N", "Ga", "N", "Ga", "N", "Ga", "N", "Ga", "N", "Ga", "N", "Ga", "N", "Ga", "N", "Ga", "N", "Ga", "N", "Ga", "N", "Ga", "N", "Ga", "N", "Ga", "N", "Ga", "N", "Ga", "N", "Ga", "N", "Ga", "N", "Ga", "N", "Ga", "N", "Ga", "N", "Ga", "N", "Ga", "N", "Ga", "N", "Ga", "N", "Ga", "N"], "positions_A": [[-0.006, 1.848, 1.227], [-0.09, 1.94, 3.129], [1.596, 0.965, 3.911], [1.584, 1.059, 0.587], [-0.022, 1.835, 6.518], [-0.018, 1.797, 8.459], [1.588, 0.939, 9.034], [1.598, 0.918, 6.018], [-1.603, 4.58, 1.27], [-1.559, 4.471, 3.38], [0.006, 3.655, 3.902], [0.101, 3.591, 0.593], [-1.583, 4.564, 6.512], [-1.624, 4.606, 8.485], [0.026, 3.674, 9.022], [0.046, 3.674, 5.826], [3.182, 1.852, 1.196], [3.278, 1.903, 3.089], [4.773, 0.938, 3.834], [4.775, 0.946, 0.617], [3.21, 1.832, 6.537], [3.199, 1.834, 8.487], [4.774, 0.91, 9.056], [4.773, 0.88, 5.82], [1.592, 4.586, 1.274], [1.556, 4.57, 3.256], [3.173, 3.654, 3.91], [3.072, 3.595, 0.536], [1.59, 4.594, 6.463], [1.625, 4.629, 8.367], [3.156, 3.672, 9.014], [3.145, 3.673, 5.879], [-0.006, 1.848, 11.574], [-0.09, 1.94, 13.477], [1.596, 0.965, 14.259], [1.584, 1.059, 10.934], [-1.603, 4.58, 11.617], [-1.559, 4.471, 13.727], [0.006, 3.655, 14.25], [0.101, 3.591, 10.941], [3.182, 1.852, 11.543], [3.278, 1.903, 13.437], [4.773, 0.938, 14.182], [4.775, 0.946, 10.964], [1.592, 4.586, 11.621], [1.556, 4.57, 13.604], [3.173, 3.654, 14.258], [3.072, 3.595, 10.883], [0.0, 1.837, 16.812], [-0.0, 1.837, 18.764], [1.591, 0.919, 19.402], [1.591, 0.919, 16.173], [0.0, 1.837, 21.993], [-0.0, 1.837, 23.945], [1.591, 0.919, 24.583], [1.591, 0.919, 21.354], [0.0, 1.837, 27.173], [-0.0, 1.837, 29.125], [1.591, 0.919, 29.764], [1.591, 0.919, 26.535], [-1.591, 4.593, 16.812], [-1.591, 4.593, 18.764], [-0.0, 3.674, 19.402], [0.0, 3.674, 16.173], [-1.591, 4.593, 21.993], [-1.591, 4.593, 23.945], [-0.0, 3.674, 24.583], [0.0, 3.674, 21.354], [-1.591, 4.593, 27.173], [-1.591, 4.593, 29.125], [-0.0, 3.674, 29.764], [0.0, 3.674, 26.535], [3.182, 1.837, 16.812], [3.182, 1.837, 18.764], [4.773, 0.919, 19.402], [4.773, 0.919, 16.173], [3.182, 1.837, 21.993], [3.182, 1.837, 23.945], [4.773, 0.919, 24.583], [4.773, 0.919, 21.354], [3.182, 1.837, 27.173], [3.182, 1.837, 29.125], [4.773, 0.919, 29.764], [4.773, 0.919, 26.535], [1.591, 4.593, 16.812], [1.591, 4.593, 18.764], [3.182, 3.674, 19.402], [3.182, 3.674, 16.173], [1.591, 4.593, 21.993], [1.591, 4.593, 23.945], [3.182, 3.674, 24.583], [3.182, 3.674, 21.354], [1.591, 4.593, 27.173], [1.591, 4.593, 29.125], [3.182, 3.674, 29.764], [3.182, 3.674, 26.535]]}, "superlattice_after_relaxing": {"cell_A": [[6.364, 0.0, 0.0], [-3.182, 5.511, 0.0], [0.0, 0.0, 31.064]], "symbols": ["Al", "N", "In", "N", "Ga", "N", "Al", "N", "In", "N", "Al", "N", "Ga", "N", "Ga", "N", "Al", "N", "Ga", "N", "Ga", "N", "Al", "N", "Ga", "N", "Ga", "N", "Al", "N", "Al", "N", "Al", "N", "In", "N", "In", "N", "Al", "N", "Al", "N", "Ga", "N", "Ga", "N", "Ga", "N", "Ga", "N", "Ga", "N", "Ga", "N", "Ga", "N", "Ga", "N", "Ga", "N", "Ga", "N", "Ga", "N", "Ga", "N", "Ga", "N", "Ga", "N", "Ga", "N", "Ga", "N", "Ga", "N", "Ga", "N", "Ga", "N", "Ga", "N", "Ga", "N", "Ga", "N", "Ga", "N", "Ga", "N", "Ga", "N", "Ga", "N", "Ga", "N"], "positions_A": [[-0.008, 1.86, 1.254], [-0.092, 1.95, 3.148], [1.592, 0.968, 3.922], [1.586, 1.067, 0.65], [-0.02, 1.837, 6.521], [-0.017, 1.797, 8.455], [1.59, 0.941, 9.024], [1.599, 0.92, 6.024], [-1.592, 4.579, 1.291], [-1.557, 4.475, 3.397], [0.006, 3.661, 3.921], [0.097, 3.589, 0.58], [-1.582, 4.566, 6.516], [-1.623, 4.607, 8.482], [0.029, 3.674, 9.014], [0.048, 3.677, 5.835], [3.186, 1.856, 1.24], [3.28, 1.907, 3.12], [4.775, 0.939, 3.851], [4.773, 0.956, 0.666], [3.212, 1.834, 6.538], [3.201, 1.835, 8.481], [4.775, 0.911, 9.047], [4.775, 0.88, 5.827], [1.583, 4.585, 1.282], [1.552, 4.573, 3.265], [3.171, 3.661, 3.923], [3.078, 3.593, 0.588], [1.592, 4.596, 6.468], [1.627, 4.63, 8.364], [3.157, 3.673, 9.008], [3.145, 3.677, 5.885], [-0.004, 1.847, 11.553], [-0.088, 1.936, 13.447], [1.595, 0.966, 14.236], [1.586, 1.062, 10.916], [-1.601, 4.583, 11.592], [-1.557, 4.475, 13.695], [0.005, 3.652, 14.209], [0.103, 3.592, 10.926], [3.183, 1.852, 11.526], [3.279, 1.9, 13.413], [4.775, 0.939, 14.158], [4.776, 0.947, 10.948], [1.594, 4.588, 11.602], [1.557, 4.572, 13.581], [3.176, 3.653, 14.223], [3.073, 3.594, 10.87], [-0.016, 1.837, 16.846], [-0.011, 1.834, 18.789], [1.591, 0.906, 19.394], [1.595, 0.912, 16.344], [0.002, 1.834, 21.993], [0.0, 1.839, 23.943], [1.589, 0.919, 24.578], [1.589, 0.913, 21.351], [-0.005, 1.838, 27.152], [-0.008, 1.836, 29.096], [1.586, 0.948, 29.757], [1.589, 0.921, 26.526], [-1.579, 4.554, 16.819], [-1.587, 4.571, 18.773], [0.003, 3.669, 19.417], [0.013, 3.647, 16.118], [-1.592, 4.591, 21.993], [-1.593, 4.594, 23.943], [-0.004, 3.676, 24.58], [0.001, 3.672, 21.364], [-1.594, 4.602, 27.175], [-1.595, 4.607, 29.137], [0.016, 3.672, 29.719], [-0.006, 3.68, 26.53], [3.204, 1.83, 16.86], [3.194, 1.832, 18.799], [4.775, 0.905, 19.424], [4.774, 0.916, 16.14], [3.178, 1.834, 21.991], [3.178, 1.839, 23.941], [4.77, 0.921, 24.569], [4.773, 0.911, 21.369], [3.181, 1.838, 27.156], [3.184, 1.837, 29.101], [4.772, 0.925, 29.759], [4.769, 0.926, 26.513], [1.586, 4.583, 16.794], [1.589, 4.587, 18.756], [3.18, 3.671, 19.412], [3.176, 3.65, 16.179], [1.59, 4.588, 22.002], [1.589, 4.592, 23.949], [3.182, 3.675, 24.58], [3.179, 3.673, 21.361], [1.588, 4.605, 27.147], [1.588, 4.613, 29.09], [3.159, 3.675, 29.724], [3.183, 3.679, 26.531]]}, "run_times": ["r²SCAN+rVV10 relaxation of a strained layer in VASP, 2 runs (4 to 32 atoms): 84 to 1,102 s each on 16 vCPUs (AMD EPYC, Intel Xeon).", "r²SCAN and HSE06 levels of a strained layer in VASP, 2 runs (4 to 32 atoms): 319 to 1,476 s each on 16 vCPUs (AMD EPYC).", "r²SCAN levels of a strained layer, without and with spin–orbit coupling, in VASP, 2 runs (4 to 32 atoms): 88 to 1,299 s each on 16 vCPUs (AMD EPYC, Intel Xeon).", "r²SCAN relaxation of the superlattice in VASP, 2 runs (96 atoms): 1,457 to 1,781 s each on 60 vCPUs (AMD EPYC, Intel Xeon)."]}